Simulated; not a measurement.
{"formula": "RhCu3Al4", "space_group": "P4/mmm", "property": "relaxed structure and formation energy", "method": {"name": "r²SCAN", "program": "dft", "known_error": "On alloys and other crystals with few anions or none in our tests, it missed measured formation enthalpies by 0.05 eV per atom and volumes by 1.5% on average. Its competing phases and elements may have used any of our builds. Put on one zero, their energies agreed within 0.13 meV per atom in nine of ten, but about one magnetic run in fifty ended in another state."}, "notes": ["A learned potential took the relaxation's first steps, and DFT finished it. No distortion of lower symmetry was looked for, except any that an order of spins or orbitals brings, so the crystal may be unstable against one.", "The hull is built from a list of measured and predicted phases of these elements, in the same method. Most of those were relaxed by a learned potential and then loosely by DFT, which in a few left the potential's cell as it was.", "In our tests the cohesive energies of 22 transition metals missed by 0.4 eV per atom on average, and a compound carries its elements' errors in proportion.", "The states at the Fermi level are averaged over about 0.1 eV.", "A label such as Cu1 counts that element's sites, in the structure's order.", "The formation energy is relative to fcc Rh, fcc Cu and fcc Al.", "Our list of phases has no other structure of this formula, so none was compared."], "values": {"formation_energy_eV_per_atom": -0.443, "energy_above_hull_meV_per_atom": 53, "cohesive_energy_eV_per_atom": 4.38, "band_gap_eV": 0.0, "states_at_fermi_level_per_eV_per_atom": 0.33, "unenhanced_sommerfeld_coefficient_mJ_per_K2_per_mol_of_atoms": 0.77, "density_g_per_cm3": 6.4, "volume_Å3_per_atom": 13.02, "magnetic_order": "none", "dimensions_of_bonding": 3, "is_polar": false, "nearest_neighbours_Å": {"Cu–Al": 2.55, "Rh–Al": 2.56}, "neighbours": {"Rh": "8 Al at 2.56 Å, 4 Rh at 2.97 Å and 2 Cu at 2.98 Å", "Cu1": "8 Al at 2.57 Å and 6 Cu (2 at 2.93 and 4 at 2.97 Å)", "Cu2": "8 Al (4 at 2.55 and 4 at 2.58 Å), 5 Cu (1 at 2.93 and 4 at 2.97 Å) and 1 Rh at 2.98 Å", "Al1": "4 Rh at 2.56 Å, 4 Cu at 2.58 Å and 6 Al (1 at 2.94, 1 at 2.95 and 4 at 2.97 Å)", "Al2": "8 Cu (4 at 2.55 and 4 at 2.57 Å) and 6 Al (1 at 2.95, 4 at 2.97 and 1 at 2.98 Å)"}, "lowest_mixture_of_other_formulas": [{"formula": "CuAl", "space_group": "C2/m", "share_of_atoms": 0.5, "formation_energy_eV_per_atom": -0.238, "structure_is_from": "the Materials Project"}, {"formula": "RhCuAl2", "space_group": "Cmme", "share_of_atoms": 0.5, "formation_energy_eV_per_atom": -0.754, "structure_is_by_analogy": true}], "energy_above_that_mixture_meV_per_atom": 53}, "structure": {"cell": {"a": 2.968, "c": 11.821}, "sites": [["Rh", "1a", 0, 0, 0], ["Cu", "1b", 0, 0, 0.5], ["Cu", "2g", 0, 0, 0.252], ["Al", "2h", 0.5, 0.5, 0.1244], ["Al", "2h", 0.5, 0.5, 0.3741]], "relaxed_in": "r²SCAN", "before_relaxation": {"source": "a calculated one from the Alexandria database", "space_group": "P4/mmm", "cell": {"a": 3.062, "c": 11.478}, "sites": [["Rh", "1a", 0, 0, 0], ["Cu", "1b", 0, 0, 0.5], ["Cu", "2g", 0, 0, 0.2542], ["Al", "2h", 0.5, 0.5, 0.1249], ["Al", "2h", 0.5, 0.5, 0.3761]]}}, "notes_on_the_results": {"notes": ["No lower state came from starting with parallel or opposed spins. The first, coarse run had moments, which died in the relaxation."]}, "run_times": {"relaxation_and_ground_state": ["The learned potential PET-MAD, first guess at the structure, which DFT may not use (8 atoms): 15 s on 4 vCPUs (AMD EPYC).", "r²SCAN single point, 10 runs: from 6 s (8 atoms, 288 k-points, light settings) to 24 s (16 atoms, 144 k-points, spin-polarised, light settings) on 4 vCPUs (AMD EPYC), summing to 2.3 min.", "r²SCAN relaxation, 3 runs (8 atoms): from 9 s (864 k-points, 4 steps) to 11 s (392 k-points, spin-polarised, 6 steps) on 16 vCPUs (AMD EPYC), summing to 30 s.", "r²SCAN single point with band energies (8 atoms, 484 k-points, bands at 207 k-points): 20 s on 4 vCPUs (AMD EPYC).", "Together these used 20 vCPU-minutes."]}}